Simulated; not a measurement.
{"formula": "CuMg14VO16", "space_group": "Pmmm", "property": "Bader charges", "method": {"name": "r²SCAN+U (U = 1 eV on V), with Bader's analysis of the density", "program": "our DFT code", "known_error": "In our tests on over 100 crystals, our DFT code's and VASP's mean charges of an element differed by 0.01 e in the median, and by about 0.3 e at most, in perchlorates, where our DFT code's match a calculation with all the electrons."}, "notes": ["Sites are numbered by element in the order of the structure's list, and are given only where an element's atoms differ by 0.05 e or more.", "A Bader charge is not an oxidation state: in a salt it's usually smaller, and in an alloy it also counts how the atoms share the space.", "Our own script averages the atoms' charges, and gives any maximum of the density on a bond between two like atoms of a non-metal or metalloid to those atoms.", "Electrons between the atoms, as in an electride, count as an atom's unless the density has a maximum there.", "The remaining notes are on the crystal's structure and ground state.", "r²SCAN binds monovalent Cu in oxides too weakly against divalent Cu and the metal, by about 0.1 eV for each Cu atom in our test against measurement. So it makes Cu₂O unstable against CuO and Cu, though the real one is stable.", "r²SCAN+U can choose the wrong magnetic order, or give one to a crystal that really has none."], "caution": "The crystal's structure or ground state is in some doubt; see the notes after the results.", "structure": {"cell": {"a": 4.184, "b": 8.438, "c": 8.496}, "sites": [["Cu", "1a", 0, 0, 0], ["Mg", "1e", 0, 0.5, 0], ["Mg", "1g", 0, 0.5, 0.5], ["Mg", "2o", 0.5, 0.2487, 0], ["Mg", "2p", 0.5, 0.2524, 0.5], ["Mg", "2s", 0.5, 0, 0.244], ["Mg", "2t", 0.5, 0.5, 0.2487], ["Mg", "4u", 0, 0.2496, 0.2469], ["V", "1c", 0, 0, 0.5], ["O", "1b", 0.5, 0, 0], ["O", "1d", 0.5, 0, 0.5], ["O", "1f", 0.5, 0.5, 0], ["O", "1h", 0.5, 0.5, 0.5], ["O", "2m", 0, 0.2573, 0], ["O", "2n", 0, 0.2517, 0.5], ["O", "2q", 0, 0, 0.2626], ["O", "2r", 0, 0.5, 0.2515], ["O", "4v", 0.5, 0.2487, 0.2503]], "relaxed_in": "r²SCAN+U (U = 1 eV on V)", "starting_structure": "a calculated one from the Materials Project"}, "values": {"mean_charges_e": {"Cu": 0.88, "Mg": 1.74, "V": 1.71, "O": -1.69}, "charges_of_unlike_sites_e": {"O1": -1.57, "O2": -1.6, "O3": -1.74, "O4": -1.74, "O5": -1.67, "O6": -1.68, "O7": -1.61, "O8": -1.74, "O9": -1.74}, "mean_basin_volumes_Å3": {"Cu": 9.6, "Mg": 4.5, "V": 8.4, "O": 13.7}}, "ground_state": {"method": "r²SCAN+U", "program": "our DFT code", "energy_above_hull_meV_per_atom": 58, "magnetic_order": "ferromagnetic", "kind_of_order_is_decided_in_this_method": false}, "notes_on_the_results": {"notes": ["The remaining notes are on the crystal's structure and ground state.", "The magnetic order is undecided, since the lowest states are too close to rank with confidence.", "The ground state's Fermi level lies about 0.5 eV below a gap of about 1.6 eV, with 1 hole between them for every 32 atoms. A functional without exact exchange, or a high symmetry, can spread out a carrier that the real crystal traps.", "The crystal comes out as a metal with its U, which suits insulators: a U favours moments, and an order of charges or orbitals that would open a gap can be missed."]}, "run_times": {"this_property": ["Our DFT code, r²SCAN+U single point with Bader charges (32 atoms, 720 k-points, spin-polarised): 2.5 min on 16 vCPUs (AMD EPYC)."]}}